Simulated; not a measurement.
{"formula": "Cs3La2PaSe6", "space_group": "C2/m", "property": "relaxed structure and formation energy", "method": {"name": "r²SCAN+rVV10", "program": "dft", "known_error": "On compounds of Pa to Cm in our tests, with or without rVV10, it missed over 50 measured formation enthalpies by 0.07 to 0.08 eV per atom and 147 volumes by 2.2% on average. Its competing phases and elements may have used any of our builds. Put on one zero, their energies agreed within 0.13 meV per atom in nine of ten, but about one magnetic run in fifty ended in another state."}, "notes": ["A learned potential took the relaxation's first steps, and DFT finished it. No distortion of lower symmetry was looked for, except any that an order of spins or orbitals brings, so the crystal may be unstable against one.", "The values with spin–orbit coupling rest on a further run, with no atom moved and the spins started along c. All the others leave it out. With Pa to Cm we haven't tested the coupling's effect on the formation energy against measurement, and it can differ much between functionals and between programs.", "The hull is built from a list of measured and predicted phases of these elements, in the same method. Most of those were relaxed by a learned potential and then loosely by DFT, which in a few left the potential's cell as it was.", "In our tests the cohesive energies of Th to Cm missed by up to 1 eV per atom.", "The states at the Fermi level are averaged over about 0.1 eV.", "A label such as Cs1 counts that element's sites, in the structure's order.", "The formation energy is relative to bcc Cs, double hcp La, tetragonal Pa and trigonal Se.", "Our list of phases has no other structure of this formula, so none was compared.", "Few compounds of Pa have been made, so a missing competing phase is likelier than usual.", "A partly filled 5f shell has several states in r²SCAN, and a calculation can end in one that is up to 0.1 eV per atom above the lowest, with another gap and another ranking of the magnetic orders.", "The moments on protactinium are the spins alone, without the orbital moment, which opposes the spin and is usually as large or larger. The real moments on protactinium, and their order, may be quite different, or they may vanish.", "Protactinium has no stable isotope, so this crystal is radioactive.", "r²SCAN puts the filled 5f levels of protactinium too high and the empty ones too low, which can close a gap.", "r²SCAN+rVV10 can give a metal moments that are too large, or that the real one lacks, and can choose the wrong order."], "values": {"formation_energy_eV_per_atom": -1.902, "energy_above_hull_meV_per_atom": 15, "cohesive_energy_eV_per_atom": 4.72, "band_gap_eV": 0.0, "states_at_fermi_level_per_eV_per_atom": 0.53, "unenhanced_sommerfeld_coefficient_mJ_per_K2_per_mol_of_atoms": 1.25, "density_g_per_cm3": 5.51, "volume_Å3_per_atom": 34.69, "magnetic_order": "antiferromagnetic", "kind_of_order_is_decided_in_this_method": true, "net_moment_μB_per_formula_unit": 0.0, "formation_energy_with_spin_orbit_eV_per_atom": -1.901, "band_gap_with_spin_orbit_eV": 0.0, "states_at_fermi_level_with_spin_orbit_per_eV_per_atom": 0.56, "dimensions_of_bonding": 3, "is_polar": false, "nearest_neighbours_Å": {"Pa–Se": 2.93, "La–Se": 3.04, "Cs–Se": 3.57}, "neighbours": {"Cs1": "6 Se (4 at 3.58 and 2 at 3.65 Å)", "Cs2": "6 Se (2 at 3.57, 2 at 3.58 and 2 at 3.63 Å)", "La": "6 Se at 3.04 Å [LaSe₆ octahedron, angles 83 to 95°]", "Pa": "6 Se at 2.93 Å [PaSe₆ octahedron, angles 87 to 93°]", "Se1": "1 Pa at 2.93 Å, 2 La at 3.04 Å and 3 Cs (2 at 3.58 and 1 at 3.65 Å)", "Se2": "1 Pa at 2.93 Å, 2 La at 3.04 Å and 3 Cs (1 at 3.57, 1 at 3.58 and 1 at 3.63 Å)"}, "lowest_mixture_of_other_formulas": [{"formula": "CsLaSe2", "space_group": "R-3m", "share_of_atoms": 0.667, "formation_energy_eV_per_atom": -2.095, "structure_is_by_analogy": true}, {"formula": "Cs2PaSe3", "space_group": "C2/m", "share_of_atoms": 0.2, "formation_energy_eV_per_atom": -1.623, "structure_is_by_analogy": true}, {"formula": "CsPa3Se4", "space_group": "P6_3/mmc", "share_of_atoms": 0.133, "formation_energy_eV_per_atom": -1.463, "structure_is_by_analogy": true}], "energy_above_that_mixture_meV_per_atom": 15}, "structure": {"cell": {"a": 7.591, "b": 13.159, "c": 8.711, "beta": 106.9}, "sites": [["Cs", "2a", 0, 0, 0], ["Cs", "4g", 0, 0.3302, 0], ["La", "4h", 0, 0.1655, 0.5], ["Pa", "2d", 0, 0.5, 0.5], ["Se", "4i", 0.2432, 0, 0.6951], ["Se", "8j", 0.2248, 0.3385, 0.6926]], "relaxed_in": "r²SCAN+rVV10", "before_relaxation": {"source": "a calculated one from the Alexandria database", "space_group": "C2/m", "cell": {"a": 7.658, "b": 13.262, "c": 8.783, "beta": 106.89}, "sites": [["Cs", "2a", 0, 0, 0], ["Cs", "4g", 0, 0.3303, 0], ["La", "4h", 0, 0.1664, 0.5], ["Pa", "2d", 0, 0.5, 0.5], ["Se", "4i", 0.2439, 0, 0.6913], ["Se", "8j", 0.2234, 0.3399, 0.6901]]}}, "notes_on_the_results": {"notes": ["Through its 6 Se, La shares edges with 3 La and 3 Pa. Through its 6 Se, Pa shares edges with 6 La. That count leaves out Cs."]}, "run_times": {"relaxation_and_ground_state": ["The learned potential PET-MAD, first guess at the structure, which DFT may not use (12 atoms): 11 s on 4 vCPUs (AMD EPYC).", "r²SCAN+rVV10 single point (12 atoms, 3×3×3 k-mesh, spin-polarised): 32 s on 4 vCPUs (Intel Xeon).", "r²SCAN+rVV10 single point, 14 runs: from 16 s (12 atoms, 108 k-points, light settings) to 2.3 min (24 atoms, 120 k-points, spin-polarised) on 16 vCPUs (Intel Xeon), summing to 12 min.", "r²SCAN+rVV10 relaxation, 2 runs (spin-polarised, 4 steps): 37 s (12 atoms, 100 k-points) and 69 s (24 atoms, 54 k-points) on 16 vCPUs (Intel Xeon).", "r²SCAN+rVV10 single point with band energies (24 atoms, 120 k-points, bands at 119 k-points, spin-polarised): 4.6 min on 16 vCPUs (Intel Xeon).", "r²SCAN+rVV10 single point with density of states (24 atoms, 30 k-points, 240-point k-mesh for the density of states, spin-polarised): 2.1 min on 16 vCPUs (Intel Xeon).", "r²SCAN+rVV10+SOC single point with density of states (24 atoms, 30 k-points, 240-point k-mesh for the density of states): 4.8 min on 16 vCPUs (Intel Xeon).", "Together these used 6.8 vCPU-hours."]}}